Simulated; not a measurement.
{"subject": "Diffusion of Si along the Σ11 (332)[1-10] symmetric tilt boundary of Cu (fcc)", "series": ["Solutes and the host's own atoms diffusing along the Σ11 (332)[1-10] symmetric tilt boundary of Cu (fcc), in which the moving element changes", "Diffusion of Si along grain boundaries of Cu (fcc), in which the boundary changes", "Diffusion of Si along the Σ11 (332)[1-10] symmetric tilt boundary of metals, in which the host changes"], "method": "Plane-wave PAW r²SCAN, at a cutoff of 450 eV, with no spin–orbit coupling, zero-point energy, tunnelling or entropy. The periodic cell has 248 sites and one defect, 10.1 Å from its images. Its size is fixed, as are the atoms at its second boundary, 12.1 Å away. The perfect crystal's cell has 108 sites, and meshes that are about as dense. A learned potential proposed the defect's forms and the hops between them, some of several atoms at once, within about 4.5 Å of the boundary. An optimiser of ours then relaxed on r²SCAN's forces the forms that might be lowest, and the forms and saddles of the lowest routes, aiming at 0.03 eV/Å, on 4 k-points and with a Gaussian smearing of 0.25 eV. Those runs had no spin. It passed by those of the host's hops that the potential, corrected by the case's DFT results, put about 0.3 eV or more under their route's top. Hops in which atoms pass from site to site in a ring round the cell were left out. Each relaxed hop was traced from end to end, in steps that move no atom by more than about 1 Å, so a short one may have no points but its ends and its top. No frequencies were calculated. Each energy is a single point on 21 k-points, with a search for lower electronic states, extrapolated from a smearing of 0.15 eV. There the program solves a few k-points and interpolates to the rest, and the search's trials take a coarser mesh. The other methods are such single points on r²SCAN's deciding structures, on 21 k-points, scaled to their own volume of Cu: PBEsol (360 eV, lengths × 0.9964) and RPBE (360 eV, lengths × 1.0269). Lengths, charges and moments are r²SCAN's. A route is a chain of hops that carries Si on without end, at least partly along the named direction, and its migration barrier is its highest point over that defect's lowest form. A guest and its vacancy or extra atom travel together, within about half the cell's width, so routes on which they part are left out. Each activation energy counts from the lowest state in its own cell, so where the boundary binds the mover it can have a higher one than the crystal and still carry more. An activation energy adds the cost of forming that defect from the lowest state of Si in the same cell, with the host's atoms taken from or given to the perfect crystal.", "known_errors": "In random cases without a gap, a second search, twice as hard and on another potential, changed the easiest direction's value by 0.03 eV on average (2% of the mean value), and by over 0.1 eV in 4 of 32, and the other direction's by 0.02 eV on average (1% of the mean value), and by over 0.1 eV in 3 of 32. In tests, mostly of metals' grain boundaries, a new search in a cell of about twice the area changed the easiest direction's value by 0.15 eV on average (8% of the mean value), and by over 0.1 eV in 7 of 12, and the other direction's by 0.13 eV on average (6% of the mean value), and by over 0.1 eV in 3 of 11. One ordered boundary or interface at 0 K isn't a real one, which is more disordered and has many routes.", "lab_check": "This sort missed its lab check, of activation energies in metals. Differences between guests in one metal were off by 0.41 eV, or 148% of their measured size. Differences between metals' self-diffusion were off by 0.50 eV, or 54% of their measured size. Most guests' measurements are of the triple product, which includes segregation, and were compared with the route's top over the guest in the perfect crystal. The median of three of our higher-energy boundaries stood for a polycrystal. Each was taken in its easiest direction, though a real polycrystal needs the harder ones too.", "clean_boundary": {"method": "r²SCAN", "crystal": "fcc", "sigma": 11, "disorientation_deg": 50.48, "energy_J_m2": 0.771, "excess_volume_A": 0.24, "work_of_separation_J_m2": 2.65, "roomiest_hole_radius_A": 2.02, "roomiest_hole_radius_in_the_bulk_A": 1.79, "repeat_in_coincidence_cells": 1, "found_by": "A search of 1,352 trials on interatomic potentials, ranked by the learned PET-MAD, varied the grains' slide, the boundary's number of atoms and its repeat, at the crystal's composition. r²SCAN relaxed the lowest candidates, and this is the lowest of those that ended soundly, or the simplest that ties with it."}, "doubts": ["Some of these results are doubtful; see the notes after them."], "in_the_perfect_crystal": [{"defect": "Si on a site", "searched": {"PET-MAD": {"starts": 5, "forms": 1}, "r²SCAN": {"forms": 1}}, "forms": [{"form": "A", "Si": {"neighbours_A": {"Cu": [2.52, 2.52, 2.52, 2.52, 2.52, 2.52, 2.52, 2.52, 2.52, 2.52, 2.52, 2.52]}, "next_atom_beyond_those_A": 3.6, "Voronoi_volume_A3": 11.3, "from_the_nearest_Cu_site_A": 0.0, "Bader_charge_e": 0.1}, "over_the_lowest_form_eV": {"r²SCAN": 0.0}}], "lowest_form_over_the_lowest_state_of_Si_here_eV": {"r²SCAN": 0.0, "PBEsol": 0.0, "RPBE": 0.0}}, {"defect": "Si in place of Cu, with one Cu vacancy", "searched": {"PET-MAD": {"starts": 20, "forms": 6, "paths": 10}, "r²SCAN": {"forms": 3, "paths": 2}}, "forms": [{"form": "A", "Si": {"neighbours_A": {"Cu": [2.48, 2.48, 2.48, 2.48, 2.51, 2.52, 2.52, 2.52, 2.52, 2.52, 2.53]}, "next_atom_beyond_those_A": 3.58, "Voronoi_volume_A3": 11.9, "from_the_nearest_Cu_site_A": 0.01, "Bader_charge_e": 0.11}, "emptiest_Cu_site_before_it_was_emptied": {"neighbours_A": {"Cu": [2.53, 2.53, 2.53, 2.53, 2.53, 2.53, 2.53, 2.53, 2.53, 2.53, 2.53, 2.53]}, "next_atom_beyond_those_A": 3.58, "Voronoi_volume_A3": 11.4}, "nearest_atom_to_that_site_now_A": 2.47, "Si_to_that_A": 2.52, "over_the_lowest_form_eV": {"r²SCAN": 0.0}}, {"form": "B", "Si": {"neighbours_A": {"Cu": [2.5, 2.5, 2.5, 2.5, 2.51, 2.51, 2.52, 2.52, 2.53, 2.53, 2.53, 2.53]}, "next_atom_beyond_those_A": 3.6, "Voronoi_volume_A3": 11.3, "from_the_nearest_Cu_site_A": 0.03, "Bader_charge_e": 0.09}, "emptiest_Cu_site_before_it_was_emptied": {"neighbours_A": {"Cu": [2.53, 2.53, 2.53, 2.53, 2.53, 2.53, 2.53, 2.53, 2.53, 2.53, 2.53, 2.53]}, "next_atom_beyond_those_A": 3.58, "Voronoi_volume_A3": 11.4}, "nearest_atom_to_that_site_now_A": 2.49, "Si_to_that_A": 3.54, "over_the_lowest_form_eV": {"r²SCAN": 0.04}}], "lowest_form_over_the_lowest_state_of_Si_here_eV": {"r²SCAN": 1.04, "PBEsol": 1.14, "RPBE": 0.91}, "main_hops": [{"hop": 1, "between_forms": ["A", "A"], "atoms_that_move_A": [["Cu", 2.42]], "Cu_at_the_top": {"neighbours_A": {"Si": [2.29], "Cu": [2.33, 2.35, 2.36, 2.67, 2.67, 2.76, 2.76]}, "next_atom_beyond_those_A": 3.26, "Voronoi_volume_A3": 14.3, "Bader_charge_e": 0.02}, "top_over_its_two_ends_eV": {"r²SCAN": [0.69, 0.69]}, "top_over_the_lowest_form_eV": {"r²SCAN": 0.69}}, {"hop": 2, "between_forms": ["A", "A"], "atoms_that_move_A": [["Si", 2.52]], "Si_at_the_top": {"neighbours_A": {"Cu": [2.28, 2.29, 2.29, 2.29, 2.72, 2.72, 2.72, 2.73]}, "next_atom_beyond_those_A": 3.33, "Voronoi_volume_A3": 14.1, "Bader_charge_e": 0.31}, "top_over_its_two_ends_eV": {"r²SCAN": [0.77, 0.77]}, "top_over_the_lowest_form_eV": {"r²SCAN": 0.77}}], "lowest_route_in_any_direction": {"hops_in_a_repeat": 4, "repeat_A": 2.53, "highest_hop": 2, "migration_barrier_eV": {"r²SCAN": 0.77, "PBEsol": 0.73, "RPBE": 0.65}}}, {"defect": "Si as an interstitial, or on a site beside an interstitial Cu atom", "not_calculated": "The learned potential put this defect's forms, and any routes that it found, over 1 eV above another's."}], "at_the_boundary": [{"defect": "Si on a site", "searched": {"PET-MAD": {"starts": 27, "forms": 11}, "r²SCAN": {"forms": 3}}, "forms": [{"form": "A", "Si": {"height_A": 0.59, "neighbours_A": {"Cu": [2.33, 2.36, 2.42, 2.42, 2.42, 2.42, 2.45, 2.45, 2.53, 2.53]}, "next_atom_beyond_those_A": 3.3, "Voronoi_volume_A3": 11.1, "from_the_nearest_Cu_site_A": 0.08, "Bader_charge_e": 0.18}, "over_the_lowest_form_eV": {"r²SCAN": 0.0}}, {"form": "B", "Si": {"height_A": 2.38, "neighbours_A": {"Cu": [2.4, 2.4, 2.41, 2.42, 2.49, 2.49, 2.49, 2.53, 2.53, 2.57, 2.57]}, "next_atom_beyond_those_A": 3.33, "Voronoi_volume_A3": 11.3, "from_the_nearest_Cu_site_A": 0.02, "Bader_charge_e": 0.13}, "over_the_lowest_form_eV": {"r²SCAN": 0.06}}], "lowest_form_over_the_lowest_state_of_Si_here_eV": {"r²SCAN": 0.0, "PBEsol": 0.0, "RPBE": 0.0}}, {"defect": "Si in place of Cu, with one Cu vacancy", "searched": {"PET-MAD": {"starts": 270, "forms": 225, "paths": 253}, "r²SCAN": {"forms": 13, "paths": 12, "further_tops_looked_at": 3}}, "forms": [{"form": "A", "Si": {"height_A": 0.56, "neighbours_A": {"Cu": [2.31, 2.34, 2.36, 2.37, 2.38, 2.4, 2.42, 2.42, 2.49]}, "next_atom_beyond_those_A": 3.29, "Voronoi_volume_A3": 11.2, "from_the_nearest_Cu_site_A": 0.15, "Bader_charge_e": 0.2}, "emptiest_Cu_site_before_it_was_emptied": {"height_A": 0.59, "neighbours_A": {"Cu": [2.35, 2.4, 2.42, 2.42, 2.46, 2.46, 2.51, 2.51, 2.53, 2.53]}, "next_atom_beyond_those_A": 3.18, "Voronoi_volume_A3": 11.5}, "nearest_atom_to_that_site_now_A": 1.87, "Si_to_that_A": 2.59, "over_the_lowest_form_eV": {"r²SCAN": 0.0}}, {"form": "B", "Si": {"height_A": 1.38, "neighbours_A": {"Cu": [2.36, 2.43, 2.44, 2.44, 2.5, 2.52, 2.55, 2.57, 2.58, 2.59, 2.64]}, "next_atom_beyond_those_A": 3.53, "Voronoi_volume_A3": 11.6, "from_the_nearest_Cu_site_A": 0.04, "Bader_charge_e": 0.09}, "emptiest_Cu_site_before_it_was_emptied": {"height_A": 0.59, "neighbours_A": {"Cu": [2.35, 2.4, 2.42, 2.42, 2.46, 2.46, 2.51, 2.51, 2.53, 2.53]}, "next_atom_beyond_those_A": 3.18, "Voronoi_volume_A3": 11.5}, "nearest_atom_to_that_site_now_A": 1.58, "Si_to_that_A": 2.42, "host_atoms_well_off_their_sites": 1, "over_the_lowest_form_eV": {"r²SCAN": 0.15}}, {"form": "C", "Si": {"height_A": 0.5, "neighbours_A": {"Cu": [2.38, 2.38, 2.41, 2.41, 2.44, 2.52, 2.52, 2.55, 2.56]}, "next_atom_beyond_those_A": 3.25, "Voronoi_volume_A3": 13.8, "from_the_nearest_Cu_site_A": 0.11, "Bader_charge_e": 0.17}, "emptiest_Cu_site_before_it_was_emptied": {"height_A": 1.07, "neighbours_A": {"Cu": [2.35, 2.49, 2.49, 2.49, 2.49, 2.53, 2.53, 2.55, 2.65, 2.65, 2.92]}, "next_atom_beyond_those_A": 3.45, "Voronoi_volume_A3": 12.4}, "nearest_atom_to_that_site_now_A": 2.24, "Si_to_that_A": 2.24, "over_the_lowest_form_eV": {"r²SCAN": 0.49}}, {"form": "D", "Si": {"height_A": 1.12, "neighbours_A": {"Cu": [2.3, 2.43, 2.43, 2.44, 2.46, 2.49, 2.5, 2.51, 2.64, 3.01]}, "next_atom_beyond_those_A": 3.48, "Voronoi_volume_A3": 12.4, "from_the_nearest_Cu_site_A": 0.07, "Bader_charge_e": 0.16}, "emptiest_Cu_site_before_it_was_emptied": {"height_A": 1.41, "neighbours_A": {"Cu": [2.46, 2.46, 2.46, 2.51, 2.51, 2.53, 2.53, 2.56, 2.58, 2.58, 2.65, 2.65]}, "next_atom_beyond_those_A": 3.53, "Voronoi_volume_A3": 11.5}, "nearest_atom_to_that_site_now_A": 2.32, "Si_to_that_A": 2.69, "over_the_lowest_form_eV": {"r²SCAN": 0.67}}], "lowest_form_over_the_lowest_state_of_Si_here_eV": {"r²SCAN": 0.49, "PBEsol": 0.53, "RPBE": 0.39}, "main_hops": [{"hop": 1, "between_forms": ["A", "A"], "atoms_that_move_A": [["Si", 2.64]], "Si_at_the_top": {"height_A": 0.64, "neighbours_A": {"Cu": [2.19, 2.24, 2.29, 2.42, 2.42, 2.5, 2.51]}, "next_atom_beyond_those_A": 3.12, "Voronoi_volume_A3": 12.7, "Bader_charge_e": 0.32}, "top_over_its_two_ends_eV": {"r²SCAN": [0.61, 0.61]}, "top_over_the_lowest_form_eV": {"r²SCAN": 0.61}}, {"hop": 2, "between_forms": ["A", "C"], "atoms_that_move_A": [["Cu", 2.5], ["Cu", 1.87]], "Cu_at_the_top": {"height_A": 0.79, "neighbours_A": {"Cu": [2.34, 2.35, 2.41, 2.46], "Si": [2.46]}, "next_atom_beyond_those_A": 2.87, "Voronoi_volume_A3": 15.0, "Bader_charge_e": 0.07}, "top_over_its_two_ends_eV": {"r²SCAN": [0.76, 0.28]}, "top_over_the_lowest_form_eV": {"r²SCAN": 0.76}}, {"hop": 3, "between_forms": ["one that isn't listed", "B"], "atoms_that_move_A": [["Si", 2.35]], "Si_at_the_top": {"height_A": 0.31, "neighbours_A": {"Cu": [2.27, 2.28, 2.29, 2.3]}, "next_atom_beyond_those_A": 2.56, "Voronoi_volume_A3": 13.5, "Bader_charge_e": 0.27}, "top_over_the_lowest_form_eV": {"r²SCAN": 1.06}}, {"hop": 4, "between_forms": ["one that isn't listed", "one that isn't listed"], "atoms_that_move_A": [["Si", 2.47], ["Cu", 1.46]], "Si_at_the_top": {"height_A": 0.5, "neighbours_A": {"Cu": [2.29, 2.33, 2.37, 2.45, 2.48, 2.56]}, "next_atom_beyond_those_A": 3.11, "Voronoi_volume_A3": 14.4, "Bader_charge_e": 0.23}, "top_over_the_lowest_form_eV": {"r²SCAN": 1.07}}, {"hop": 5, "between_forms": ["B", "D"], "atoms_that_move_A": [["Si", 2.67], ["Cu", 1.48]], "Si_at_the_top": {"height_A": 1.37, "neighbours_A": {"Cu": [2.26, 2.27, 2.3, 2.41, 2.48, 2.5, 2.53]}, "next_atom_beyond_those_A": 3.02, "Voronoi_volume_A3": 13.7, "Bader_charge_e": 0.29}, "top_over_its_two_ends_eV": {"r²SCAN": [0.96, 0.44]}, "top_over_the_lowest_form_eV": {"r²SCAN": 1.11}}, {"hop": 6, "between_forms": ["one that isn't listed", "D"], "atoms_that_move_A": [["Cu", 2.23]], "Cu_at_the_top": {"height_A": 0.39, "neighbours_A": {"Si": [2.29], "Cu": [2.33, 2.36, 2.36]}, "next_atom_beyond_those_A": 2.65, "Voronoi_volume_A3": 14.1, "Bader_charge_e": -0.01}, "top_over_the_lowest_form_eV": {"r²SCAN": 1.12}}], "lowest_route_along_[1-10]": {"hops_in_a_repeat": 3, "repeat_A": {"[1-10]": 2.53, "[11-3]": 0.0}, "highest_hop": 2, "migration_barrier_eV": {"r²SCAN": 0.76, "PBEsol": 0.81, "RPBE": 0.71}}, "lowest_route_along_[11-3]": {"hops_in_a_repeat": 24, "repeat_A": {"[1-10]": 0.0, "[11-3]": 11.86}, "highest_hop": 6, "migration_barrier_eV": {"r²SCAN": 1.12, "PBEsol": 1.15, "RPBE": 1.0}}}, {"defect": "Si as an interstitial, or on a site beside an interstitial Cu atom", "searched": {"PET-MAD": {"starts": 176, "forms": 33, "paths": 165}, "r²SCAN": {"forms": 12, "paths": 10}}, "forms": [{"form": "A", "Si": {"height_A": 0.48, "neighbours_A": {"Cu": [2.23, 2.25, 2.26, 2.28, 2.3, 2.3, 2.33, 2.33]}, "next_atom_beyond_those_A": 3.18, "Voronoi_volume_A3": 10.3, "from_the_nearest_Cu_site_A": 2.0, "Bader_charge_e": 0.37}, "over_the_lowest_form_eV": {"r²SCAN": 0.0}}, {"form": "B", "Si": {"height_A": 1.98, "neighbours_A": {"Cu": [2.23, 2.34, 2.4, 2.41, 2.47, 2.48, 2.49, 2.55, 2.68, 2.79, 2.8]}, "next_atom_beyond_those_A": 3.2, "Voronoi_volume_A3": 11.4, "from_the_nearest_Cu_site_A": 0.54, "Bader_charge_e": 0.23}, "Cu_atom_farthest_off_a_site": {"height_A": 0.52, "neighbours_A": {"Si": [2.23], "Cu": [2.26, 2.3, 2.32, 2.35, 2.37, 2.39, 2.52]}, "next_atom_beyond_those_A": 2.92, "Voronoi_volume_A3": 10.9, "from_the_nearest_Cu_site_A": 1.74}, "Si_to_that_A": 2.23, "host_atoms_well_off_their_sites": 1, "over_the_lowest_form_eV": {"r²SCAN": 0.37}}, {"form": "C", "Si": {"height_A": 1.43, "neighbours_A": {"Cu": [2.41, 2.42, 2.42, 2.5, 2.5, 2.5, 2.5, 2.57, 2.58, 2.58, 2.65, 2.65]}, "next_atom_beyond_those_A": 3.57, "Voronoi_volume_A3": 11.3, "from_the_nearest_Cu_site_A": 0.04, "Bader_charge_e": 0.1}, "Cu_atom_farthest_off_a_site": {"height_A": 0.48, "neighbours_A": {"Cu": [2.27, 2.29, 2.29, 2.31, 2.32, 2.32, 2.38, 2.39]}, "next_atom_beyond_those_A": 3.22, "Voronoi_volume_A3": 10.8, "from_the_nearest_Cu_site_A": 1.99}, "Si_to_that_A": 5.98, "host_atoms_well_off_their_sites": 1, "over_the_lowest_form_eV": {"r²SCAN": 0.42}}, {"form": "D", "Si": {"height_A": 1.44, "neighbours_A": {"Cu": [2.43, 2.43, 2.49, 2.49, 2.49, 2.49, 2.53, 2.54, 2.54, 2.59, 2.59, 2.73]}, "next_atom_beyond_those_A": 3.6, "Voronoi_volume_A3": 11.4, "from_the_nearest_Cu_site_A": 0.05, "Bader_charge_e": 0.1}, "Cu_atom_farthest_off_a_site": {"height_A": 0.49, "neighbours_A": {"Cu": [2.26, 2.29, 2.29, 2.31, 2.32, 2.33, 2.36, 2.36]}, "next_atom_beyond_those_A": 3.19, "Voronoi_volume_A3": 10.7, "from_the_nearest_Cu_site_A": 2.01}, "Si_to_that_A": 3.61, "host_atoms_well_off_their_sites": 1, "over_the_lowest_form_eV": {"r²SCAN": 0.46}}, {"form": "E", "Si": {"height_A": 1.48, "neighbours_A": {"Cu": [2.29, 2.32, 2.38, 2.39, 2.44, 2.44, 2.53, 2.56, 2.56, 2.58, 2.59]}, "next_atom_beyond_those_A": 3.41, "Voronoi_volume_A3": 10.8, "from_the_nearest_Cu_site_A": 0.4, "Bader_charge_e": 0.18}, "Cu_atom_farthest_off_a_site": {"height_A": 0.08, "neighbours_A": {"Cu": [2.29, 2.3, 2.33, 2.34, 2.37, 2.47, 2.63, 2.66, 2.7]}, "next_atom_beyond_those_A": 2.96, "Voronoi_volume_A3": 11.7, "from_the_nearest_Cu_site_A": 1.34}, "Si_to_that_A": 3.8, "host_atoms_well_off_their_sites": 3, "over_the_lowest_form_eV": {"r²SCAN": 0.66}}], "lowest_form_over_the_lowest_state_of_Si_here_eV": {"r²SCAN": 0.48, "PBEsol": 0.53, "RPBE": 0.37}, "main_hops": [{"hop": 1, "between_forms": ["A", "A"], "atoms_that_move_A": [["Si", 2.53]], "Si_at_the_top": {"height_A": 0.54, "neighbours_A": {"Cu": [2.13, 2.16, 2.25, 2.4, 2.4, 2.42, 2.42]}, "next_atom_beyond_those_A": 2.87, "Voronoi_volume_A3": 11.1, "Bader_charge_e": 0.47}, "top_over_its_two_ends_eV": {"r²SCAN": [0.55, 0.55]}, "top_over_the_lowest_form_eV": {"r²SCAN": 0.55}}, {"hop": 2, "between_forms": ["B", "E"], "atoms_that_move_A": [["Si", 2.06], ["Cu", 1.87], ["Cu", 1.61], ["Cu", 1.34], ["Cu", 1.33]], "Si_at_the_top": {"height_A": 1.57, "neighbours_A": {"Cu": [2.21, 2.25, 2.26, 2.32, 2.39, 2.5, 2.59, 2.59, 2.76]}, "next_atom_beyond_those_A": 2.92, "Voronoi_volume_A3": 11.2, "Bader_charge_e": 0.38}, "top_over_its_two_ends_eV": {"r²SCAN": [0.97, 0.67]}, "top_over_the_lowest_form_eV": {"r²SCAN": 1.34}}, {"hop": 3, "between_forms": ["D", "C"], "atoms_that_move_A": [["Cu", 2.4], ["Cu", 2.32], ["Cu", 2.02], ["Cu", 1.98]], "Cu_at_the_top": {"height_A": 1.49, "neighbours_A": {"Cu": [2.29, 2.32, 2.35, 2.36, 2.36, 2.4, 2.44, 2.52, 2.61]}, "next_atom_beyond_those_A": 3.04, "Voronoi_volume_A3": 11.1, "Bader_charge_e": -0.05}, "top_over_its_two_ends_eV": {"r²SCAN": [0.9, 0.94]}, "top_over_the_lowest_form_eV": {"r²SCAN": 1.35}}], "lowest_route_along_[1-10]": {"hops_in_a_repeat": 1, "repeat_A": {"[1-10]": 2.53, "[11-3]": 0.0}, "highest_hop": 1, "migration_barrier_eV": {"r²SCAN": 0.55, "PBEsol": 0.52, "RPBE": 0.49}}, "lowest_route_along_[11-3]": {"hops_in_a_repeat": 18, "repeat_A": {"[1-10]": 0.0, "[11-3]": 11.86}, "highest_hop": 3, "migration_barrier_eV": {"r²SCAN": 1.35, "PBEsol": 1.35, "RPBE": 1.23}}}], "result": {"in the perfect crystal": {"carried_in_r²SCAN_by": "Si in place of Cu, with one Cu vacancy", "activation_energy_eV": {"r²SCAN": 1.82, "PBEsol": 1.87, "RPBE": 1.56}}, "along [1-10]": {"carried_in_r²SCAN_by": "Si as an interstitial, or on a site beside an interstitial Cu atom", "activation_energy_eV": {"r²SCAN": 1.03, "PBEsol": 1.05, "RPBE": 0.86}}, "along [11-3]": {"carried_in_r²SCAN_by": "Si in place of Cu, with one Cu vacancy", "activation_energy_eV": {"r²SCAN": 1.61, "PBEsol": 1.68, "RPBE": 1.4}}, "segregation_energy_eV_negative_if_bound": {"r²SCAN": -0.21, "PBEsol": -0.21, "RPBE": -0.21}, "easiest_top_over_the_lowest_state_in_the_perfect_crystal_eV": {"r²SCAN": 0.82, "PBEsol": 0.83, "RPBE": 0.64}, "easiest_direction_less_the_perfect_crystal_eV": {"r²SCAN": -0.79, "PBEsol": -0.82, "RPBE": -0.7}, "agreement": "The methods agree on the sign. In r²SCAN, PBEsol and RPBE the activation energy is lower along the boundary. They span 0.12 eV, or 15% of the largest.", "with_the_segregation_energy_counted": {"about": "That difference plus the segregation energy is the change in the activation energy of the flux of Si, while it's dilute and in equilibrium with the perfect crystal. A strongly bound one soon fills its sites, and then gains less.", "easiest_direction_less_the_perfect_crystal_eV": {"r²SCAN": -1.0, "PBEsol": -1.04, "RPBE": -0.92}, "agreement": "The methods agree on the sign. In r²SCAN, PBEsol and RPBE that flux has a lower activation energy along the boundary. They span 0.12 eV, or 12% of the largest."}, "log10_rates": {"about": "The common logarithm of (kT/h) exp(−E/kT), per second, with that activation energy as E. The prefactor is assumed, and entropies and correlation are left out, so it may be off by a few powers of ten.", "at_100_C": {"easiest direction": {"r²SCAN": -1.0, "PBEsol": -1.3, "RPBE": 1.3, "spread": 2.6}, "perfect crystal": {"r²SCAN": -11.7, "PBEsol": -12.4, "RPBE": -8.2, "spread": 4.2}}, "at_400_C": {"easiest direction": {"r²SCAN": 5.4, "PBEsol": 5.3, "RPBE": 6.7, "spread": 1.4}, "perfect crystal": {"r²SCAN": -0.5, "PBEsol": -0.9, "RPBE": 1.5, "spread": 2.4}}}}, "structures": {"of": "Si as an interstitial, or on a site beside an interstitial Cu atom, at the boundary, relaxed in r²SCAN", "cell_A": [[10.1135, 0.0, 0.0], [5.0567, 11.8591, 0.0], [0.0, 0.0, 24.1077]], "boundary_at_z_A": 12.05, "symbols": "Cu Cu Cu Cu Cu Cu Cu Cu Cu Cu Cu Cu Cu Cu Cu Cu Cu Cu Cu Cu Cu Cu Cu Cu Cu Cu Cu Cu Cu Cu Cu Cu Cu Cu Cu Cu Cu Cu Cu Cu Cu Cu Cu Cu Cu Cu Cu Cu Cu Cu Cu Cu Cu Cu Cu Cu Cu Cu Cu Cu Cu Cu Cu Cu Cu Cu Cu Cu Cu Cu Cu Cu Cu Cu Cu Cu Cu Cu Cu Cu Cu Cu Cu Cu Cu Cu Cu Cu Cu Cu Cu Cu Cu Cu Cu Cu Cu Cu Cu Cu Cu Cu Cu Cu Cu Cu Cu Cu Cu Cu Cu Cu Cu Cu Cu Cu Cu Cu Cu Cu Cu Cu Cu Cu Cu Cu Cu Cu Cu Cu Cu Cu Cu Cu Cu Cu Cu Cu Cu Cu Cu Cu Cu Cu Cu Cu Cu Cu Cu Cu Cu Cu Cu Cu Cu Cu Cu Cu Cu Cu Cu Cu Cu Cu Cu Cu Cu Cu Cu Cu Cu Cu Cu Cu Cu Cu Cu Cu Cu Cu Cu Cu Cu Cu Cu Cu Cu Cu Cu Cu Cu Cu Cu Cu Cu Cu Cu Cu Cu Cu Cu Cu Cu Cu Cu Cu Cu Cu Cu Cu Cu Cu Cu Cu Cu Cu Cu Cu Cu Cu Cu Cu Cu Cu Cu Cu Cu Cu Cu Cu Cu Cu Cu Cu Cu Cu Cu Cu Cu Cu Cu Cu Cu Cu Cu Cu Cu Cu Si", "lowest_form_A": [[1.26, 0.14, 0.59], [0.0, 2.31, 0.65], [1.26, 4.42, 1.07], [0.0, 6.72, 1.41], [1.26, 8.96, 1.5], [1.26, 3.03, 22.61], [0.0, 0.79, 22.69], [1.26, 10.34, 23.04], [0.0, 8.24, 23.46], [1.26, 6.07, 23.52], [3.79, 0.14, 0.59], [2.53, 2.31, 0.65], [3.79, 4.42, 1.07], [2.53, 6.72, 1.41], [3.79, 8.96, 1.5], [3.79, 3.03, 22.61], [2.53, 0.79, 22.69], [3.79, 10.34, 23.04], [2.53, 8.24, 23.46], [3.79, 6.07, 23.52], [6.32, 0.14, 0.59], [5.06, 2.31, 0.65], [6.32, 4.42, 1.07], [5.06, 6.72, 1.41], [6.32, 8.96, 1.5], [6.32, 3.03, 22.61], [5.06, 0.79, 22.69], [6.32, 10.34, 23.04], [5.06, 8.24, 23.46], [6.32, 6.07, 23.52], [8.85, 0.14, 0.59], [7.58, 2.31, 0.65], [8.85, 4.42, 1.07], [7.58, 6.72, 1.41], [8.85, 8.96, 1.5], [8.85, 3.03, 22.61], [7.58, 0.79, 22.69], [8.85, 10.34, 23.04], [7.58, 8.24, 23.46], [8.85, 6.07, 23.52], [0.0, 10.94, 2.36], [1.27, 1.3, 2.68], [0.0, 3.44, 2.97], [1.26, 5.64, 3.29], [0.0, 7.87, 3.58], [1.26, 9.92, 4.18], [0.0, 0.21, 4.58], [1.27, 2.4, 4.89], [0.0, 4.57, 5.19], [1.26, 6.76, 5.52], [0.0, 8.87, 6.02], [1.27, 10.98, 6.51], [0.0, 1.31, 6.79], [1.27, 3.5, 7.1], [0.0, 5.67, 7.43], [1.26, 7.81, 7.87], [0.0, 9.88, 8.45], [1.27, 0.21, 8.65], [0.0, 2.45, 8.99], [1.28, 4.59, 9.35], [0.0, 6.78, 9.69], [1.26, 8.78, 10.53], [0.0, 11.03, 10.61], [1.38, 1.39, 10.76], [0.0, 3.62, 11.33], [1.28, 5.75, 11.47], [1.26, 11.68, 12.62], [0.0, 9.51, 12.68], [1.26, 7.42, 13.13], [0.0, 5.19, 13.5], [1.31, 3.06, 13.84], [0.0, 0.78, 14.57], [1.27, 10.55, 14.73], [0.0, 8.41, 15.04], [1.27, 6.22, 15.38], [0.0, 4.05, 15.77], [1.27, 1.94, 16.28], [0.0, 11.64, 16.65], [1.27, 9.46, 16.97], [0.0, 7.29, 17.28], [1.27, 5.11, 17.64], [0.0, 2.98, 18.12], [1.27, 0.86, 18.6], [0.0, 10.53, 18.89], [1.26, 8.35, 19.2], [0.0, 6.18, 19.53], [1.27, 4.01, 19.95], [0.0, 1.96, 20.54], [1.26, 11.59, 20.8], [0.0, 9.39, 21.12], [1.26, 7.25, 21.43], [0.0, 5.02, 21.76], [2.53, 10.94, 2.35], [3.8, 1.3, 2.69], [2.53, 3.44, 2.97], [3.79, 5.64, 3.29], [2.53, 7.86, 3.58], [3.79, 9.91, 4.16], [2.53, 0.21, 4.59], [3.8, 2.4, 4.9], [2.53, 4.58, 5.2], [3.79, 6.75, 5.52], [2.53, 8.86, 6.02], [3.79, 10.96, 6.47], [2.53, 1.32, 6.8], [3.8, 3.51, 7.11], [2.53, 5.67, 7.44], [3.79, 7.81, 7.86], [2.53, 9.86, 8.43], [3.79, 0.25, 8.73], [2.56, 2.47, 9.0], [3.8, 4.59, 9.37], [2.54, 6.8, 9.69], [3.79, 8.8, 10.54], [2.51, 11.0, 10.6], [3.83, 1.48, 10.94], [2.53, 3.55, 11.45], [3.8, 5.74, 11.47], [3.75, 11.62, 12.62], [2.52, 9.5, 12.68], [3.79, 7.42, 13.13], [2.54, 5.18, 13.5], [3.81, 2.95, 13.64], [2.53, 0.91, 14.4], [3.78, 10.5, 14.76], [2.52, 8.39, 15.05], [3.8, 6.23, 15.39], [2.55, 4.04, 15.73], [3.79, 1.94, 16.22], [2.54, 11.64, 16.65], [3.79, 9.44, 16.98], [2.53, 7.28, 17.29], [3.8, 5.1, 17.63], [2.54, 2.97, 18.11], [3.79, 0.86, 18.57], [2.53, 10.53, 18.89], [3.79, 8.35, 19.2], [2.53, 6.18, 19.53], [3.8, 4.01, 19.94], [2.53, 1.95, 20.53], [3.79, 11.58, 20.82], [2.53, 9.39, 21.12], [3.79, 7.25, 21.43], [2.53, 5.02, 21.76], [5.06, 10.94, 2.35], [6.32, 1.3, 2.69], [5.06, 3.44, 2.98], [6.32, 5.64, 3.29], [5.06, 7.86, 3.58], [6.32, 9.91, 4.16], [5.06, 0.21, 4.6], [6.32, 2.4, 4.9], [5.06, 4.58, 5.19], [6.32, 6.75, 5.52], [5.06, 8.86, 6.01], [6.32, 10.96, 6.47], [5.06, 1.32, 6.83], [6.32, 3.51, 7.11], [5.06, 5.67, 7.44], [6.32, 7.81, 7.86], [5.06, 9.86, 8.43], [6.33, 0.25, 8.73], [5.06, 2.47, 9.04], [6.32, 4.59, 9.37], [5.06, 6.81, 9.7], [6.32, 8.8, 10.54], [5.06, 11.02, 10.59], [6.3, 1.48, 10.94], [5.06, 3.57, 11.45], [6.32, 5.74, 11.47], [6.37, 11.62, 12.62], [5.06, 9.49, 12.69], [6.32, 7.42, 13.13], [5.06, 5.16, 13.5], [6.31, 2.94, 13.64], [5.06, 0.91, 14.39], [6.33, 10.5, 14.76], [5.06, 8.39, 15.05], [6.31, 6.23, 15.39], [5.06, 4.02, 15.69], [6.32, 1.94, 16.22], [5.06, 11.6, 16.73], [6.32, 9.44, 16.99], [5.06, 7.28, 17.3], [6.32, 5.1, 17.63], [5.06, 2.97, 18.08], [6.32, 0.86, 18.57], [5.06, 10.51, 18.92], [6.32, 8.35, 19.21], [5.06, 6.17, 19.53], [6.32, 4.01, 19.94], [5.06, 1.95, 20.52], [6.32, 11.58, 20.82], [5.06, 9.38, 21.14], [6.32, 7.25, 21.43], [5.06, 5.02, 21.76], [7.59, 10.94, 2.35], [8.85, 1.3, 2.68], [7.58, 3.44, 2.97], [8.85, 5.64, 3.29], [7.59, 7.86, 3.58], [8.85, 9.92, 4.18], [7.58, 0.21, 4.59], [8.85, 2.4, 4.89], [7.59, 4.58, 5.2], [8.85, 6.76, 5.52], [7.59, 8.86, 6.02], [8.85, 10.98, 6.51], [7.58, 1.32, 6.8], [8.85, 3.5, 7.1], [7.59, 5.67, 7.44], [8.86, 7.81, 7.87], [7.59, 9.86, 8.43], [8.85, 0.21, 8.65], [7.56, 2.47, 9.0], [8.84, 4.59, 9.35], [7.58, 6.8, 9.69], [8.86, 8.78, 10.53], [7.61, 11.0, 10.59], [8.75, 1.39, 10.76], [7.59, 3.55, 11.45], [8.84, 5.75, 11.47], [8.86, 11.68, 12.62], [7.6, 9.5, 12.69], [8.85, 7.42, 13.13], [7.58, 5.17, 13.5], [8.81, 3.05, 13.84], [7.59, 0.9, 14.4], [8.85, 10.55, 14.73], [7.59, 8.4, 15.05], [8.85, 6.22, 15.38], [7.56, 4.04, 15.73], [8.84, 1.94, 16.28], [7.58, 11.64, 16.65], [8.85, 9.46, 16.97], [7.59, 7.28, 17.29], [8.84, 5.11, 17.64], [7.58, 2.98, 18.1], [8.85, 0.86, 18.6], [7.58, 10.53, 18.89], [8.85, 8.35, 19.2], [7.58, 6.18, 19.53], [8.85, 4.01, 19.95], [7.58, 1.95, 20.53], [8.85, 11.58, 20.8], [7.59, 9.39, 21.12], [8.85, 7.25, 21.42], [7.58, 5.02, 21.76], [0.01, 1.68, 12.53]], "top_of_the_easiest_route_A": [[1.26, 0.14, 0.59], [0.0, 2.31, 0.65], [1.26, 4.42, 1.07], [0.0, 6.72, 1.41], [1.26, 8.96, 1.5], [1.26, 3.03, 22.61], [0.0, 0.79, 22.69], [1.26, 10.34, 23.04], [0.0, 8.24, 23.46], [1.26, 6.07, 23.52], [3.79, 0.14, 0.59], [2.53, 2.31, 0.65], [3.79, 4.42, 1.07], [2.53, 6.72, 1.41], [3.79, 8.96, 1.5], [3.79, 3.03, 22.61], [2.53, 0.79, 22.69], [3.79, 10.34, 23.04], [2.53, 8.24, 23.46], [3.79, 6.07, 23.52], [6.32, 0.14, 0.59], [5.06, 2.31, 0.65], [6.32, 4.42, 1.07], [5.06, 6.72, 1.41], [6.32, 8.96, 1.5], [6.32, 3.03, 22.61], [5.06, 0.79, 22.69], [6.32, 10.34, 23.04], [5.06, 8.24, 23.46], [6.32, 6.07, 23.52], [8.85, 0.14, 0.59], [7.58, 2.31, 0.65], [8.85, 4.42, 1.07], [7.58, 6.72, 1.41], [8.85, 8.96, 1.5], [8.85, 3.03, 22.61], [7.58, 0.79, 22.69], [8.85, 10.34, 23.04], [7.58, 8.24, 23.46], [8.85, 6.07, 23.52], [0.0, 10.94, 2.36], [1.26, 1.3, 2.68], [-0.0, 3.44, 2.97], [1.26, 5.63, 3.29], [0.0, 7.85, 3.58], [1.26, 9.91, 4.18], [-0.0, 0.2, 4.57], [1.26, 2.38, 4.88], [0.0, 4.56, 5.19], [1.27, 6.74, 5.52], [0.0, 8.86, 6.02], [1.27, 10.97, 6.52], [-0.0, 1.3, 6.77], [1.27, 3.49, 7.09], [0.01, 5.65, 7.43], [1.27, 7.8, 7.87], [-0.0, 9.86, 8.45], [1.27, 0.1, 8.53], [-0.01, 2.44, 8.96], [1.27, 4.57, 9.35], [0.01, 6.76, 9.69], [1.27, 8.77, 10.54], [0.01, 11.02, 10.62], [1.28, 1.2, 10.55], [0.01, 3.55, 11.39], [1.27, 5.74, 11.48], [1.27, 11.68, 12.63], [0.0, 9.51, 12.68], [1.26, 7.43, 13.12], [-0.02, 5.22, 13.52], [1.26, 3.28, 14.22], [0.02, 0.89, 14.4], [1.26, 10.55, 14.74], [-0.0, 8.41, 15.04], [1.26, 6.22, 15.4], [-0.09, 4.12, 15.88], [1.26, 1.95, 16.31], [-0.0, 11.65, 16.65], [1.27, 9.47, 16.97], [-0.0, 7.29, 17.29], [1.27, 5.13, 17.7], [-0.01, 2.98, 18.14], [1.26, 0.86, 18.6], [0.0, 10.54, 18.89], [1.26, 8.36, 19.2], [-0.0, 6.19, 19.55], [1.26, 4.01, 19.97], [-0.0, 1.95, 20.54], [1.27, 11.59, 20.8], [0.0, 9.4, 21.12], [1.26, 7.26, 21.43], [-0.0, 5.03, 21.77], [2.53, 10.94, 2.36], [3.8, 1.3, 2.69], [2.53, 3.44, 2.97], [3.79, 5.63, 3.29], [2.53, 7.86, 3.58], [3.79, 9.9, 4.17], [2.53, 0.2, 4.57], [3.8, 2.38, 4.9], [2.53, 4.56, 5.19], [3.79, 6.74, 5.52], [2.53, 8.86, 6.02], [3.8, 10.96, 6.5], [2.54, 1.3, 6.78], [3.81, 3.49, 7.1], [2.53, 5.65, 7.43], [3.78, 7.78, 7.86], [2.53, 9.86, 8.45], [3.78, 0.23, 8.72], [2.55, 2.45, 8.96], [3.8, 4.57, 9.36], [2.53, 6.77, 9.69], [3.78, 8.74, 10.54], [2.53, 11.02, 10.62], [3.79, 1.46, 10.94], [2.53, 3.56, 11.38], [3.8, 5.72, 11.47], [3.8, 11.65, 12.61], [2.53, 9.51, 12.68], [3.79, 7.41, 13.13], [2.56, 5.22, 13.52], [3.75, 2.94, 13.62], [2.51, 0.89, 14.4], [3.8, 10.55, 14.74], [2.53, 8.41, 15.04], [3.82, 6.24, 15.4], [2.62, 4.12, 15.89], [3.78, 1.94, 16.22], [2.53, 11.65, 16.65], [3.79, 9.47, 16.97], [2.53, 7.29, 17.29], [3.84, 5.14, 17.69], [2.54, 2.98, 18.14], [3.79, 0.86, 18.58], [2.53, 10.54, 18.89], [3.79, 8.36, 19.2], [2.54, 6.19, 19.55], [3.8, 4.02, 19.96], [2.53, 1.95, 20.54], [3.79, 11.59, 20.8], [2.53, 9.4, 21.12], [3.8, 7.26, 21.43], [2.53, 5.03, 21.77], [5.06, 10.94, 2.35], [6.32, 1.29, 2.69], [5.06, 3.43, 2.97], [6.32, 5.63, 3.28], [5.05, 7.84, 3.58], [6.32, 9.88, 4.13], [5.06, 0.2, 4.6], [6.32, 2.38, 4.91], [5.06, 4.56, 5.2], [6.32, 6.73, 5.51], [5.05, 8.83, 6.0], [6.32, 10.92, 6.4], [5.06, 1.3, 6.83], [6.32, 3.48, 7.13], [5.06, 5.64, 7.43], [6.32, 7.78, 7.85], [5.05, 9.81, 8.4], [6.32, 0.23, 8.74], [5.07, 2.43, 9.06], [6.32, 4.57, 9.37], [5.06, 6.78, 9.68], [6.32, 8.74, 10.54], [5.03, 10.92, 10.56], [6.33, 1.47, 10.97], [5.06, 3.56, 11.44], [6.32, 5.74, 11.47], [6.32, 11.52, 12.54], [5.04, 9.46, 12.68], [6.32, 7.39, 13.14], [5.06, 5.14, 13.49], [6.32, 2.92, 13.61], [5.05, 0.91, 14.38], [6.32, 10.53, 14.74], [5.06, 8.41, 15.04], [6.32, 6.22, 15.38], [5.07, 4.01, 15.68], [6.32, 1.93, 16.21], [5.06, 11.64, 16.66], [6.32, 9.47, 16.97], [5.07, 7.31, 17.3], [6.32, 5.11, 17.62], [5.06, 2.98, 18.08], [6.32, 0.87, 18.57], [5.06, 10.54, 18.89], [6.32, 8.37, 19.2], [5.07, 6.2, 19.55], [6.32, 4.02, 19.93], [5.06, 1.96, 20.52], [6.32, 11.59, 20.81], [5.06, 9.4, 21.12], [6.32, 7.27, 21.44], [5.06, 5.02, 21.76], [7.59, 10.94, 2.35], [8.85, 1.3, 2.68], [7.58, 3.43, 2.97], [8.85, 5.63, 3.29], [7.59, 7.84, 3.58], [8.85, 9.9, 4.17], [7.58, 0.2, 4.6], [8.85, 2.38, 4.9], [7.58, 4.56, 5.2], [8.86, 6.74, 5.52], [7.59, 8.83, 6.0], [8.85, 10.96, 6.5], [7.59, 1.3, 6.83], [8.84, 3.49, 7.1], [7.59, 5.64, 7.43], [8.86, 7.78, 7.86], [7.59, 9.81, 8.4], [8.86, 0.23, 8.72], [7.59, 2.43, 9.06], [8.85, 4.56, 9.36], [7.59, 6.77, 9.68], [8.87, 8.74, 10.54], [7.62, 10.92, 10.56], [8.88, 1.45, 10.94], [7.59, 3.56, 11.43], [8.85, 5.72, 11.47], [8.85, 11.65, 12.61], [7.6, 9.46, 12.68], [8.85, 7.41, 13.13], [7.58, 5.14, 13.49], [8.9, 2.94, 13.62], [7.6, 0.91, 14.38], [8.85, 10.55, 14.74], [7.59, 8.41, 15.04], [8.82, 6.25, 15.4], [7.57, 4.01, 15.68], [8.86, 1.94, 16.22], [7.58, 11.64, 16.66], [8.85, 9.47, 16.97], [7.58, 7.31, 17.3], [8.81, 5.14, 17.69], [7.59, 2.98, 18.08], [8.85, 0.86, 18.58], [7.59, 10.54, 18.89], [8.85, 8.36, 19.2], [7.57, 6.2, 19.55], [8.84, 4.02, 19.96], [7.58, 1.96, 20.52], [8.85, 11.59, 20.81], [7.59, 9.4, 21.12], [8.85, 7.26, 21.43], [7.58, 5.02, 21.76], [1.27, 1.91, 12.59]]}, "notes_on_the_results": {"doubts": ["For Si as an interstitial, or on a site beside an interstitial Cu atom, at the boundary: its highest hop along [11-3] moves 4 atoms at once, by 8.7 Å in all, in a cell only 10.1 Å wide, so its barrier may depend on that width."]}, "run_times": ["search for forms and paths on the learned potential PET-MAD, 18 runs (107 to 249 atoms): 1 to 3,763 s each on 8 vCPUs (AMD EPYC, AMD EPYC 9755).", "search for forms and paths on the learned potential PET-MAD, 3 runs (247 to 249 atoms): 99 to 5,948 s each on 16 vCPUs (AMD EPYC 9755).", "force constants on the learned potential PET-MAD, from which DFT's optimiser starts, 24 runs (247 to 249 atoms): 100 to 638 s each on 8 vCPUs (AMD EPYC 9755).", "r²SCAN relaxations of forms, paths and saddles in the DFT code, 26 runs (247 to 249 atoms): 14 to 71 s each on one H100.", "r²SCAN single point, with a search for lower electronic states, in the DFT code, 20 runs (247 to 249 atoms): 73 to 102 s each on one H100.", "PBEsol stresses of the perfect crystal, for its lattice, in the DFT code (1 atoms): 4 s on 16 vCPUs (AMD EPYC).", "PBEsol single point, with a search for lower electronic states, in the DFT code, 9 runs (247 to 249 atoms): 38 to 56 s each on one H100.", "RPBE stresses of the perfect crystal, for its lattice, in the DFT code (1 atoms): 5 s on 16 vCPUs (AMD EPYC).", "RPBE single point, with a search for lower electronic states, in the DFT code, 9 runs (247 to 249 atoms): 40 to 42 s each on one H100.", "r²SCAN single point, with a search for lower electronic states, in the DFT code, 6 runs (107 to 248 atoms): 30 to 76 s each on one H200.", "PBEsol single point, with a search for lower electronic states, in the DFT code (248 atoms): 39 s on one H200.", "RPBE single point, with a search for lower electronic states, in the DFT code (248 atoms): 40 s on one H200.", "r²SCAN relaxations of forms, paths and saddles in the DFT code, 5 runs (107 to 108 atoms): 242 to 568 s each on 8 vCPUs (AMD EPYC, Intel Xeon).", "PBEsol single point, with a search for lower electronic states, in the DFT code, 5 runs (107 to 108 atoms): 311 to 605 s each on 8 vCPUs (AMD EPYC, Intel Xeon).", "RPBE single point, with a search for lower electronic states, in the DFT code, 5 runs (107 to 108 atoms): 339 to 707 s each on 8 vCPUs (AMD EPYC, Intel Xeon).", "r²SCAN single point, with a search for lower electronic states, in the DFT code (108 atoms): 371 s on 16 vCPUs (AMD EPYC)."]}